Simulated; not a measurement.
{"formula": "Y6PtSe2S3", "space_group": "C2/m", "property": "Bader charges", "method": {"name": "r²SCAN, with Bader's analysis of the density", "program": "our DFT code", "known_error": "In our tests on over 100 crystals, our DFT code's and VASP's mean charges of an element differed by 0.01 e in the median, and by about 0.3 e at most, in perchlorates, where our DFT code's match a calculation with all the electrons."}, "notes": ["Sites are numbered by element in the order of the structure's list, and are given only where an element's atoms differ by 0.05 e or more.", "A Bader charge is not an oxidation state: in a salt it's usually smaller, and in an alloy it also counts how the atoms share the space.", "Our own script averages the atoms' charges, and gives any maximum of the density on a bond between two like atoms of a non-metal or metalloid to those atoms.", "Electrons between the atoms, as in an electride, count as an atom's unless the density has a maximum there.", "The values leave out spin–orbit coupling."], "values": {"mean_charges_e": {"Y": 1.76, "Pt": -2.41, "Se": -1.57, "S": -1.67}, "charges_of_unlike_sites_e": {"S1": -1.62, "S2": -1.7}, "mean_basin_volumes_Å3": {"Y": 15.5, "Pt": 34.7, "Se": 30.9, "S": 28.0}}, "structure": {"cell": {"a": 17.531, "b": 3.951, "c": 8.098, "beta": 103.01}, "sites": [["Y", "4i", 0.1634, 0, 0.5948], ["Y", "4i", 0.1657, 0, 0.0735], ["Y", "4i", 0.4971, 0, 0.2405], ["Pt", "2a", 0, 0, 0], ["Se", "4i", 0.3317, 0, 0.6608], ["S", "2c", 0, 0, 0.5], ["S", "4i", 0.3293, 0, 0.1663]], "relaxed_in": "r²SCAN", "starting_structure": "a calculated one from the Alexandria database"}, "ground_state": {"method": "r²SCAN", "program": "our DFT code", "energy_above_hull_meV_per_atom": 21, "magnetic_order": "none"}, "run_times": {"this_property": ["Our DFT code, r²SCAN single point with Bader charges (12 atoms, 405 k-points): 21 s on 16 vCPUs (Intel Xeon)."]}}